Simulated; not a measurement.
{"formula": "Ca2SnO4", "space_group": "Pbam", "property": "elastic stiffness", "method": {"name": "r²SCAN, from the stresses under strains of about 1% with the atoms relaxed, at 0 K", "program": "dft", "known_error": "In our tests of r²SCAN on semiconductors and insulators without moments, the bulk modulus was typically 6% from the measured one (167 crystals), and the shear modulus 4%, mostly too high (57)."}, "notes": ["The constants are the independent ones, in Voigt's notation, with x along a and y in the plane of a and b.", "The first three moduli are a polycrystal's, as Hill's means of Reuss's and Voigt's bounds, and they give the sound speeds and the Debye temperature. The hydrostatic bulk modulus is a single crystal's, in the limit of zero pressure. The minimum conductivity is Cahill's estimate of what vibrations alone would carry in the same solid fully disordered, at high temperature, and isn't the crystal's.", "An elastically stable crystal can still have unstable vibrations.", "The values leave out spin–orbit coupling.", "The remaining notes are on the crystal's structure and ground state.", "The gap in r²SCAN is typically 20 to 30% too narrow, by our tests."], "structure": {"cell": {"a": 5.745, "b": 9.714, "c": 3.266}, "sites": [["Ca", "4g", 0.0703, 0.3183, 0], ["Sn", "2b", 0, 0, 0.5], ["O", "4g", 0.2274, 0.0484, 0], ["O", "4h", 0.1356, 0.8072, 0.5]], "relaxed_in": "r²SCAN", "starting_structure": "a measured one from the Crystallography Open Database"}, "values": {"bulk_modulus_GPa": 132, "shear_modulus_GPa": 71.1, "young_modulus_GPa": 181, "poisson_ratio": 0.27, "elastically_stable": true, "elastic_constants_GPa": {"C11": 260, "C12": 90.0, "C13": 60.7, "C22": 185, "C23": 92.9, "C33": 266, "C44": 84.3, "C55": 51.4, "C66": 75.7}, "density_g_per_cm3": 4.79, "hydrostatic_bulk_modulus_GPa": 132, "bulk_modulus_bounds_GPa": [132, 133], "shear_modulus_bounds_GPa": [68.6, 73.5], "universal_anisotropy_index": 0.37, "bulk_over_shear_modulus": 1.86, "young_moduli_along_x_y_z_GPa": [216, 133, 219], "linear_compressibilities_along_x_y_z_per_TPa": [2.22, 3.27, 2.11], "longitudinal_sound_speed_km_per_s": 6.89, "transverse_sound_speed_km_per_s": 3.85, "mean_sound_speed_km_per_s": 4.29, "debye_temperature_K": 543, "minimum_lattice_thermal_conductivity_W_per_m_K": 1.5}, "measured": ["The measured bulk modulus is 125 ± 5 GPa, at room temperature, by x-ray diffraction under pressure, on a powder (Anzellini et al., The Journal of Physical Chemistry C, 2024).", "Crystals usually soften as they warm, so a modulus that is measured at room temperature tends to lie below the true one at 0 K.", "Measured: bulk modulus 125 GPa (orthorhombic Pb2PtO4-type, 300 K, high-pressure synchrotron powder XRD)."], "ground_state": {"method": "r²SCAN", "program": "dft", "energy_above_hull_meV_per_atom": 0, "magnetic_order": "none"}, "run_times": {"this_property": ["r²SCAN relaxation in a fixed cell for the elastic constants, 7 runs (14 atoms, 135 k-points): from 4 s (1 step) to 29 s (5 steps) on 16 vCPUs (AMD EPYC), summing to 1.7 min."]}}